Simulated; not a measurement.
{"formula": "SrLaAu2", "space_group": "P4/mmm", "property": "optical response and colour of a metal", "method": {"name": "r²SCAN", "program": "dft", "known_error": "In our tests on 21 metals, its reflectance near 633 nm missed the measured one by 4 percentage points in the median, but by 19 to 28 in copper, TiN and AuAl₂, and in an earlier test by 38 in VN."}, "notes": ["The spectrum is that of independent particles, without local fields or spin–orbit coupling. The free electrons' damping isn't calculated, but taken as 0.1 eV. The transitions between bands are smeared by 0.1 eV, and their lifetimes, which would smooth peaks and dips, are left out.", "A reflectance is a flat surface's at normal incidence, and the colour is that of its mirror reflection in daylight. They and ε are means over polarisations. The film is free-standing and has that mean ε, and the sunlight is AM1.5G. The sphere is far smaller than the wavelength, and a value for a range is a mean over photon energy. The dip is the lowest clear local minimum from 390 to 750 nm, and its place is only rough.", "r²SCAN puts the filled d bands of Au too high, so any transitions from them begin too low, in a true metal by some tenths of an eV. r²SCAN misplaces the f levels of La, so the transitions from or to them are unreliable.", "The lowest plasmon is taken as the first energy at which ε₁ rises through zero with an ε₂ under 2, or under 5 if that zero is sharp. The strongest peak of energy loss can lie far higher."], "structure": {"cell": {"a": 5.374, "c": 3.732}, "sites": [["Sr", "1a", 0, 0, 0], ["La", "1c", 0.5, 0.5, 0], ["Au", "2e", 0, 0.5, 0.5]], "relaxed_in": "r²SCAN", "starting_structure": "a calculated one from the Alexandria database"}, "values": {"unscreened_plasma_energy_of_free_electrons_eV": 5.57, "least_unscreened_plasma_energy_over_polarisations_eV": 5.47, "polarisation_of_plasmon_and_onset": "none, as they are those of the mean ε", "lowest_plasmon_eV": 2.8, "interband_onset_eV": null, "width_of_clear_window_above_plasmon_eV": 0.0, "reflectance_percent": {"450 nm": 26, "550 nm": 67, "633 nm": 68, "650 nm": 68}, "permittivity_at_633_nm": {"ε1": -9.8, "ε2": 9.3}, "dip_in_reflectance": {"wavelength_nm": 420, "reflectance_percent": 13}, "interband_ε2": {"0.5 eV": 34, "0.75 eV": 20, "1 eV": 14, "1.25 eV": 14, "1.5 eV": 12, "2 eV": 8.1, "3 eV": 2.5, "5 eV": 5.9}, "plasmonic_quality_−ε1/ε2_at_633_nm": 1.1, "colour_CIELAB": {"L*": 84, "a*": -10, "b*": 38, "C*": 39}, "sunlight_absorbed_by_an_opaque_piece_percent": 36, "daylight_through_a_10_nm_film_percent": 54, "width_of_hyperbolic_range_eV": 0.0, "absorption_of_a_small_sphere_in_water_um2_per_um3": {"400 to 700 nm": 38, "700 to 1350 nm": 7.3}, "mean_interband_ε2_from_800_to_2500_nm": 17}, "ground_state": {"method": "r²SCAN", "program": "dft", "energy_above_hull_meV_per_atom": 56, "magnetic_order": "none"}, "notes_on_the_results": {"notes": ["The free electrons' plasma energy is 5.57 eV (5.5 across c and 5.8 along c). With the transitions between bands, the lowest plasmon lies at 2.80 eV, where the mean ε₁ rises through zero and ε₂, with the free electrons' part, is 2.5. With such a loss a zero counts only if its width is under a fifth of its energy, and this one's width is 0.48 eV. By axis, the lowest plasmons are: 2.82 eV across c and 2.75 eV along c.", "Up to 8 eV, the mean ε₂ of the transitions between bands has a local peak of 9.6 at 3.8 eV. It is already over 1 at 0.3 eV, the lowest energy that is looked at, so no onset is given. It is over 1 at the plasmon, so no clear window, in which it would stay under 1, opens there.", "At 633 nm, by axis, ε is −8.1 + 9.4i across c and −13 + 9.1i along c. Depending on the polarisation, it reflects 64% across c and 76% along c, a contrast of 12 points.", "Between 0.5 and 5 eV, a small sphere of it in water absorbs with its most prominent peak at 2.51 eV, where its cross-section for each volume is 85 μm² per μm³ and ε is −3.0 + 2.4i. The sphere's plasmon needs ε₁ near −3.5 and a small ε₂.", "From 3.83 eV to 4.40 eV, ε₁ is negative for one polarisation and positive for another, and that is the widest of several such stretches. But to count as hyperbolic it has to be larger in size than ε₂ in both, and no such range is 0.05 eV wide. Within that stretch it comes nearest at 3.92 eV, where ε is 2.0 + 9.2i across c and −1.9 + 8.9i along c.", "The remaining notes are on the crystal's structure and ground state.", "Another structure of this formula, one from Alexandria in space group Amm2, lies 32 meV per atom below the crystal."]}, "run_times": {"this_property": ["r²SCAN single point with independent-particle optics (4 atoms, 512 k-points, 80 bands, k·p interpolation between the k-points): 58 s on 4 vCPUs (Intel Xeon)."]}}